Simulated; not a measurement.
{"material": "amorphous SiO₂/largely crystalline HfO₂ with an oxide layer of 50% Dy and 50% La", "family": "dipole layers between amorphous silica and largely crystalline hafnia", "design": {"dopant": "La", "codopant": "Dy", "share": 50}, "added_cations_1e14_per_cm2": {"Dy": 3.63, "La": 3.63}, "method": "Learned potentials made this structure. NEP89 quenched the two films, and PET-MAD relaxed them, and then, with every mass set to 25 u, melted the middle of the stack at 5000 K, held it at 3200 K for 4.5 ps, cooled it to 1400 K in 9 ps and then to 100 K, and relaxed it. r²SCAN in our DFT code at 500 eV (PAW, Γ point, dipole correction) then relaxed it for up to 12 steps, towards 0.12 eV/Å. Atoms tagged 0 stayed where the potentials put them, and those tagged 2 moved as one body. The undoped stacks' and crystalline oxides' values were calculated beforehand in our DFT code, with the same PAW files. A threshold shift is the vacuum step of a blank, which is the same stack with a layer of HfO₂, less this stack's. The learned potential is poor for open 4f shells, so it melted Y in place of Dy, and only the DFT relaxation tells the two apart. There Dy is trivalent, with its 4f electrons held in the core, so their levels are left out of the gap.", "check_against_measurements": "This method missed its check: for six elements, differences between mean shifts were 0.32 V off, where 0.25 was allowed and predicting no change gives 0.44. That supports a large change's direction, and not its size. The other quantities are unchecked. Measured with Dy alone, in other stacks: about −0.25 V from a 1 nm cap, of which an unknown share reached the interface (Van Elshocht et al., Journal of Vacuum Science and Technology B 27, 209, 2009).", "limits": "There is no silicon channel, gate metal or fixed charge, and the layer was put at the interface by hand. The potentials have no explicit long-range electrostatics. PET-MAD's energies favour large dipoles more than r²SCAN's do, so it probably exaggerates differences between layers. The slab's free faces can set its gap. The melt's height is fixed by an assumed volume for each oxide, which the added thickness mostly repeats.", "note": "This is one small glass. Its step scatters from glass to glass by 0.6 to 1.2 V, depending on the layer, so only the mean of many is a prediction. A state's shares are as our DFT code divides it among the atoms, and another division would give other shares.", "caution": "Some of these results are doubtful; see the notes after them.", "zero_of_the_shifts": "The blank only adds HfO₂ to HfO₂, which should shift nothing, yet its vacuum step lies 0.26 ± 0.05 V from that of the stack with no layer, for an unknown cause. So the zero of these shifts is unsure by about that much, and those from the blank were mostly more negative than the measured ones.", "threshold_shift_of_all_cells_V": {"mean": -0.479, "standard_error": 0.073, "cells": 128, "mean_from_the_stack_with_no_layer": -0.215}, "r2SCAN": {"vacuum_step_hafnia_less_silica_eV": -2.003, "slab_gap_eV": 3.997, "highest_filled_state_shares": {"O": 0.96, "Si": 0.03, "Hf": 0.0, "Dy": 0.01, "La": 0.0}, "lowest_empty_state_shares": {"O": 0.4, "Si": 0.0, "Hf": 0.6, "Dy": 0.0, "La": 0.0}, "threshold_shift_V": 1.027, "largest_force_left_eV_per_angstrom": 0.189, "dopants": {"Dy": {"effective_coordination_number": 4.78, "oxygen_bond_angstrom": 2.239, "share_of_its_oxygens_on_Si": 0.75, "share_of_its_oxygens_on_Hf": 0.4}, "La": {"effective_coordination_number": 4.82, "oxygen_bond_angstrom": 2.399, "share_of_its_oxygens_on_Si": 0.88, "share_of_its_oxygens_on_Hf": 0.18}}, "Si_O_Si_bridges": 37, "oxygens_on_one_Si": 22, "O_O_bonds": 0}, "structure_from_the_learned_potentials": {"cell_angstrom": [10.5, 10.5, 29.0], "elements": "O O O O O O Si O Si Si Si O O O O O Si Si Si O O O O O O Si Si Si O O O Si O O O O Si O O O O Si O O O O Si Si O O Si Si O O Si O O O O O Si Si Si Si O O O Si O O O Si O O Hf O O Hf O Hf O O O Hf O Hf O O O O Hf O Hf Hf Hf Hf O O O O O O Hf O O O Hf O Hf O O O O Hf O O Hf Hf O O O Hf O O Hf O Hf O O O Hf Hf O O O Hf Hf O O O O Hf O O O O Dy La O Dy O O La O O O O Dy La O O La Dy O", "tags": "10111001101101000101001001100010000101111001000010001111001111100101010121112212222122111221211121121122211112112222121221122112211122122111222111111111111111111111", "positions_angstrom": [[7.8, 2.317, 9.991], [5.072, 6.774, 6.392], [3.893, 7.228, 10.139], [8.631, 3.839, 11.843], [2.19, 9.664, 12.224], [7.881, 7.636, 6.055], [1.552, 8.604, 6.397], [5.671, 9.603, 9.993], [3.212, 5.884, 9.671], [4.148, 9.952, 6.23], [8.701, 10.097, 16.409], [4.415, 10.066, 13.385], [2.979, 3.093, 6.299], [6.848, 6.328, 15.014], [3.766, 5.393, 8.122], [9.77, 1.144, 8.487], [4.413, 2.364, 6.531], [7.72, 7.834, 12.148], [8.202, 1.289, 8.89], [3.662, 4.771, 10.883], [1.189, 4.68, 7.881], [5.832, 3.13, 6.223], [0.838, 1.324, 11.686], [2.469, 7.542, 7.262], [9.342, 5.638, 5.334], [2.838, 10.08, 13.714], [5.353, 5.752, 14.677], [9.357, 4.074, 5.78], [6.7, 7.83, 8.246], [0.802, 9.751, 7.261], [1.572, 6.148, 9.678], [0.252, 5.694, 8.742], [4.373, 0.968, 5.682], [9.897, 6.681, 7.742], [2.63, 5.498, 5.799], [7.897, 8.196, 10.584], [3.447, 0.871, 8.684], [7.487, 1.61, 12.558], [0.836, 9.928, 9.901], [5.973, 3.495, 11.294], [1.862, 3.839, 15.143], [7.42, 2.819, 6.503], [1.883, 1.278, 8.501], [5.257, 4.679, 13.432], [0.444, 3.66, 5.693], [4.423, 2.023, 8.119], [1.805, 4.212, 6.424], [0.62, 0.262, 8.5], [8.439, 8.742, 13.307], [3.784, 10.035, 7.822], [9.432, 7.019, 6.201], [6.34, 7.835, 6.669], [6.028, 10.025, 18.21], [9.664, 5.283, 9.897], [7.007, 8.948, 9.443], [0.256, 5.267, 12.34], [8.34, 2.939, 5.094], [7.462, 1.465, 7.436], [8.386, 6.343, 12.215], [3.276, 0.482, 10.324], [4.632, 4.026, 12.002], [9.38, 5.256, 11.521], [0.421, 3.26, 15.687], [3.541, 6.37, 6.847], [8.438, 3.956, 7.179], [7.946, 10.21, 9.118], [2.795, 9.296, 5.525], [7.431, 2.801, 11.498], [5.598, 9.187, 6.105], [10.098, 10.392, 15.638], [0.24, 7.899, 5.658], [1.75, 0.194, 11.009], [7.775, 3.057, 21.887], [3.489, 4.807, 20.158], [2.396, 6.646, 19.829], [6.143, 7.937, 12.517], [7.775, 10.058, 21.888], [3.936, 1.303, 22.385], [6.012, 3.057, 18.125], [1.271, 6.552, 23.48], [7.819, 1.305, 23.845], [10.303, 6.554, 22.086], [10.302, 3.054, 22.088], [7.365, 3.043, 19.765], [2.566, 4.803, 23.856], [1.272, 3.052, 23.48], [6.033, 6.579, 18.214], [0.724, 6.161, 18.853], [8.918, 1.266, 20.267], [7.818, 4.805, 23.843], [6.526, 3.052, 23.474], [3.677, 8.289, 20.193], [9.189, 4.804, 22.372], [2.489, 2.93, 19.817], [4.91, 4.799, 18.319], [7.492, 10.097, 19.711], [0.125, 1.303, 23.9], [1.013, 7.939, 16.801], [8.774, 6.414, 18.003], [5.379, 1.302, 23.906], [6.375, 1.295, 19.943], [6.405, 8.332, 20.01], [1.272, 10.052, 23.48], [0.124, 4.804, 23.902], [2.525, 6.556, 21.898], [8.842, 4.87, 20.203], [9.863, 4.705, 18.416], [3.308, 10.065, 18.201], [4.884, 1.263, 18.307], [10.301, 10.052, 22.089], [1.158, 8.291, 19.983], [3.721, 1.278, 20.169], [5.05, 10.053, 22.093], [6.525, 6.552, 23.473], [2.566, 1.306, 23.857], [5.378, 8.302, 23.905], [4.921, 8.332, 18.467], [9.189, 1.303, 22.373], [1.198, 1.294, 20.066], [2.524, 3.057, 21.897], [7.776, 6.557, 21.887], [7.449, 6.592, 19.721], [4.604, 8.317, 16.506], [2.566, 8.305, 23.854], [3.938, 8.302, 22.383], [8.907, 8.334, 20.004], [10.324, 8.041, 18.416], [5.378, 4.803, 23.905], [7.818, 8.304, 23.842], [10.079, 4.605, 16.301], [2.17, 10.044, 19.824], [10.204, 1.513, 18.681], [0.124, 8.302, 23.902], [5.05, 3.053, 22.093], [3.468, 6.507, 18.142], [6.526, 10.052, 23.475], [9.189, 8.303, 22.372], [0.726, 3.473, 19.127], [3.52, 3.098, 18.115], [6.282, 4.809, 19.922], [5.05, 6.552, 22.091], [3.936, 4.802, 22.384], [2.524, 10.059, 21.898], [0.638, 2.093, 16.842], [7.583, 0.105, 15.377], [8.751, 3.0, 18.29], [4.421, 8.799, 11.386], [9.246, 0.556, 13.463], [4.537, 1.08, 16.366], [8.826, 6.568, 15.683], [0.558, 10.098, 18.362], [3.654, 2.933, 12.684], [1.318, 3.356, 12.692], [8.677, 8.482, 16.689], [4.764, 4.988, 16.06], [2.406, 8.938, 14.772], [8.612, 0.212, 17.945], [2.93, 7.071, 15.969], [5.967, 8.995, 14.742], [2.281, 0.944, 14.383], [4.305, 6.902, 14.288], [3.996, 2.737, 15.099], [1.665, 10.302, 16.374], [10.18, 2.656, 14.378]]}, "structure_after_r2SCAN": {"cell_angstrom": [10.5, 10.5, 29.0], "elements": "O O O O O O Si O Si Si Si O O O O O Si Si Si O O O O O O Si Si Si O O O Si O O O O Si O O O O Si O O O O Si Si O O Si Si O O Si O O O O O Si Si Si Si O O O Si O O O Si O O Hf O O Hf O Hf O O O Hf O Hf O O O O Hf O Hf Hf Hf Hf O O O O O O Hf O O O Hf O Hf O O O O Hf O O Hf Hf O O O Hf O O Hf O Hf O O O Hf Hf O O O Hf Hf O O O O Hf O O O O Dy La O Dy O O La O O O O Dy La O O La Dy O", "tags": "10111001101101000101001001100010000101111001000010001111001111100101010121112212222122111221211121121122211112112222121221122112211122122111222111111111111111111111", "positions_angstrom": [[7.767, 2.386, 9.89], [5.072, 6.774, 6.392], [3.913, 7.223, 10.113], [8.558, 3.716, 11.809], [2.079, 9.636, 12.11], [7.881, 7.636, 6.055], [1.552, 8.604, 6.397], [5.654, 9.636, 9.922], [3.201, 5.901, 9.647], [4.148, 9.952, 6.23], [8.487, 9.986, 16.096], [4.269, 10.023, 13.328], [2.979, 3.093, 6.299], [6.74, 6.257, 14.806], [3.766, 5.393, 8.122], [9.77, 1.144, 8.487], [4.413, 2.364, 6.531], [7.594, 7.698, 12.083], [8.202, 1.289, 8.89], [3.568, 4.752, 10.829], [1.189, 4.68, 7.881], [5.832, 3.13, 6.223], [0.817, 1.394, 11.559], [2.469, 7.542, 7.262], [9.342, 5.638, 5.334], [2.692, 9.997, 13.605], [5.258, 5.663, 14.516], [9.357, 4.074, 5.78], [6.7, 7.83, 8.246], [0.802, 9.751, 7.261], [1.557, 6.171, 9.675], [0.252, 5.694, 8.742], [4.373, 0.968, 5.682], [9.897, 6.681, 7.742], [2.63, 5.498, 5.799], [7.911, 8.299, 10.618], [3.447, 0.871, 8.684], [7.373, 1.47, 12.372], [0.818, 9.91, 9.872], [5.856, 3.384, 11.179], [1.714, 3.78, 14.858], [7.42, 2.819, 6.503], [1.883, 1.278, 8.501], [5.167, 4.537, 13.315], [0.444, 3.66, 5.693], [4.423, 2.023, 8.119], [1.805, 4.212, 6.424], [0.62, 0.262, 8.5], [8.572, 8.159, 13.324], [3.784, 10.035, 7.822], [9.432, 7.019, 6.201], [6.34, 7.835, 6.669], [5.778, 9.824, 17.892], [9.706, 5.194, 9.915], [7.002, 8.968, 9.432], [-0.187, 5.444, 12.546], [8.34, 2.939, 5.094], [7.462, 1.465, 7.436], [7.832, 6.105, 11.825], [3.272, 0.477, 10.311], [4.527, 3.932, 11.897], [9.129, 5.208, 11.476], [0.283, 3.157, 15.403], [3.541, 6.37, 6.847], [8.438, 3.956, 7.179], [7.96, 10.218, 9.124], [2.795, 9.296, 5.525], [7.326, 2.73, 11.406], [5.598, 9.187, 6.105], [9.906, 10.262, 15.361], [0.24, 7.899, 5.658], [1.72, 0.225, 10.948], [7.488, 2.914, 21.557], [3.211, 4.647, 19.835], [2.096, 6.487, 19.505], [6.087, 8.1, 12.481], [7.487, 9.915, 21.558], [3.649, 1.16, 22.055], [5.749, 2.92, 17.83], [0.984, 6.409, 23.15], [7.531, 1.162, 23.515], [10.016, 6.411, 21.756], [10.015, 2.911, 21.758], [7.117, 2.906, 19.43], [2.278, 4.66, 23.526], [0.984, 2.909, 23.15], [5.737, 6.445, 17.947], [0.431, 6.0, 18.571], [8.652, 1.14, 19.94], [7.531, 4.661, 23.513], [6.238, 2.908, 23.144], [3.384, 8.147, 19.887], [8.901, 4.66, 22.042], [2.205, 2.79, 19.471], [4.651, 4.654, 18.034], [7.243, 9.936, 19.382], [-0.162, 1.159, 23.57], [0.534, 7.61, 16.347], [8.506, 6.319, 17.763], [5.092, 1.158, 23.576], [6.12, 1.134, 19.603], [6.145, 8.187, 19.739], [0.984, 9.908, 23.15], [-0.163, 4.661, 23.572], [2.238, 6.413, 21.568], [8.559, 4.693, 19.88], [9.574, 4.592, 18.028], [3.023, 10.013, 17.904], [4.65, 1.104, 18.023], [10.014, 9.909, 21.759], [0.891, 8.138, 19.612], [3.444, 1.152, 19.88], [4.762, 9.909, 21.763], [6.238, 6.408, 23.144], [2.278, 1.163, 23.527], [5.091, 8.158, 23.575], [4.647, 8.16, 18.23], [8.901, 1.16, 22.043], [0.92, 1.161, 19.732], [2.236, 2.914, 21.567], [7.489, 6.413, 21.557], [7.196, 6.438, 19.404], [4.205, 8.2, 16.307], [2.279, 8.162, 23.524], [3.65, 8.159, 22.053], [8.648, 8.224, 19.699], [10.019, 7.857, 18.064], [5.091, 4.659, 23.575], [7.53, 8.161, 23.512], [9.926, 4.463, 15.985], [1.869, 9.91, 19.505], [9.934, 1.4, 18.351], [-0.163, 8.158, 23.572], [4.762, 2.909, 21.763], [3.163, 6.347, 17.83], [6.238, 9.908, 23.145], [8.902, 8.159, 22.042], [0.435, 3.346, 18.797], [3.262, 2.901, 17.767], [6.012, 4.664, 19.621], [4.762, 6.408, 21.761], [3.649, 4.659, 22.054], [2.236, 9.915, 21.568], [0.458, 1.962, 16.535], [7.442, 0.034, 15.008], [8.477, 2.867, 17.935], [4.372, 8.864, 11.31], [9.199, 0.511, 13.225], [4.48, 0.891, 16.067], [8.871, 6.706, 15.011], [0.271, 9.938, 18.038], [3.479, 2.866, 12.516], [1.165, 3.523, 12.443], [8.362, 8.386, 16.364], [4.62, 4.876, 15.861], [2.181, 8.816, 14.578], [8.346, 0.113, 17.613], [2.644, 6.888, 15.657], [5.726, 8.926, 14.772], [2.122, 0.849, 14.277], [4.172, 6.775, 14.088], [3.865, 2.622, 14.908], [1.448, 10.208, 16.141], [10.104, 2.541, 14.059]]}, "notes_on_the_results": {"known_limit": "Where our DFT code holds a lanthanide's 4f shell in the core, it uses pslibrary's PAW files with an added f projector. That projector was set by agreement with VASP, so a repeat in VASP isn't wholly independent. "}, "run_times": ["melt and quench of 2 cells with the learned potential PET-MAD, 64 runs (164 atoms): 2,774 to 5,912 s each on 4 vCPUs (AMD EPYC, Intel Xeon).", "r²SCAN relaxation in our DFT code, 128 runs (164 atoms): 111 to 2,070 s each on 16 vCPUs (AMD EPYC, Intel Xeon).", "HSE06 single point in our DFT code, 4 runs (164 atoms): 469 to 1,177 s each on 16 vCPUs (AMD EPYC, Intel Xeon)."]}